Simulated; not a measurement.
{"formula": "Ag2SO4", "space_group": "I-42m", "property": "infrared spectrum", "method": {"name": "r²SCAN, from the harmonic vibrations at Γ and the Born charges", "program": "dft", "known_error": "In our tests of r²SCAN on 200 measured infrared and Raman lines of 41 crystals, half of the frequencies were within 1.6% and nine in ten within 7%, soft ones worst, but no intensity was compared with a measurement."}, "notes": ["By symmetry, the optical modes are 2A1 + 2B1, seen in Raman spectra alone; 3B2 + 5E, seen in both Raman and infrared spectra; and A2, seen in neither.", "Only a few kinds of bond are examined in naming a mode's motion, so it may also stretch others.", "The lines are at their harmonic, transverse frequencies. Stability away from Γ wasn't calculated. Intensities are areas, averaged over directions and for a mole of the formula as it's written. A relative one has the largest as 100, and is null where symmetry forbids the line. Brackets give the direction of the field that is absorbed. Only the main shares of the kinetic energy are given.", "The remaining notes are on the crystal's structure and ground state.", "r²SCAN puts Cu's and Ag's filled d levels too high, so such a compound's gap is typically 0.8 to 1.5 eV too narrow, and can close."], "caution": "The crystal's structure or ground state is in some doubt; see the notes after the results.", "structure": {"cell": {"a": 5.953, "c": 5.959}, "sites": [["Ag", "4d", 0, 0.5, 0.25], ["S", "2a", 0, 0, 0], ["O", "8i", 0.1459, 0.1459, 0.141]], "relaxed_in": "r²SCAN", "starting_structure": "a calculated one from the Alexandria database"}, "values": {"infrared_active_lines": 8, "strongest_line_cm-1": 1054, "its_intensity_km_per_mol": 1915, "total_intensity_km_per_mol": 3460, "highest_polar_longitudinal_frequency_cm-1": 1125, "lines": [{"frequency_cm-1": 48, "symmetry": "B2 (∥ c)", "relative_intensity": 4, "raman_active": true, "kinetic_energy": "O 49%, Ag 31%, S 20%", "motion": "shifts SO₄ groups"}, {"frequency_cm-1": 72, "symmetry": "E (⊥ c)", "relative_intensity": 1, "raman_active": true, "kinetic_energy": "O 60%, Ag 35%"}, {"frequency_cm-1": 82, "symmetry": "B1", "relative_intensity": null, "raman_active": true, "kinetic_energy": "Ag 100%"}, {"frequency_cm-1": 109, "symmetry": "E (⊥ c)", "relative_intensity": 2, "raman_active": true, "kinetic_energy": "Ag 75%, O 24%"}, {"frequency_cm-1": 212, "symmetry": "E (⊥ c)", "relative_intensity": 13, "raman_active": true, "kinetic_energy": "O 61%, Ag 21%, S 18%", "motion": "stretches Ag–O"}, {"frequency_cm-1": 281, "symmetry": "A2", "relative_intensity": null, "raman_active": false, "kinetic_energy": "O 100%", "motion": "turns SO₄ groups"}, {"frequency_cm-1": 393, "symmetry": "A1", "relative_intensity": null, "raman_active": true, "kinetic_energy": "O 100%", "motion": "bends SO₄ groups"}, {"frequency_cm-1": 491, "symmetry": "B1", "relative_intensity": null, "raman_active": true, "kinetic_energy": "O 100%", "motion": "bends SO₄ groups"}, {"frequency_cm-1": 559, "symmetry": "B2 (∥ c)", "relative_intensity": 3, "raman_active": true, "kinetic_energy": "O 74%, S 26%", "motion": "bends SO₄ groups"}, {"frequency_cm-1": 610, "symmetry": "E (⊥ c)", "relative_intensity": 15, "raman_active": true, "kinetic_energy": "O 78%, S 22%", "motion": "bends SO₄ groups"}, {"frequency_cm-1": 955, "symmetry": "A1", "relative_intensity": null, "raman_active": true, "kinetic_energy": "O 100%", "motion": "stretches S–O symmetrically"}, {"frequency_cm-1": 1012, "symmetry": "B2 (∥ c)", "relative_intensity": 43, "raman_active": true, "kinetic_energy": "O 56%, S 44%", "motion": "stretches S–O antisymmetrically"}, {"frequency_cm-1": 1054, "symmetry": "E (⊥ c)", "relative_intensity": 100, "raman_active": true, "kinetic_energy": "O 56%, S 44%", "motion": "stretches S–O antisymmetrically"}]}, "ground_state": {"method": "r²SCAN", "program": "dft", "energy_above_hull_meV_per_atom": 26, "magnetic_order": "none"}, "notes_on_the_results": {"notes": ["The Born charges, as means over directions and each element's atoms, are 1.35 for Ag, 3.61 for S and −1.58 for O. A line's dipole needn't follow from the mean Born charges, since their principal values run from 0.98 to 1.53 for Ag and from −2.49 to −0.83 for O.", "The remaining notes are on the crystal's structure and ground state.", "The crystal lies 26 meV per atom above another structure of this formula, one from the Materials Project in space group Fddd."]}, "run_times": {"this_property": ["r²SCAN DFPT Γ-point phonons, permittivity and Born charges with their ground state (7 atoms, 192 k-points, further k-points of its own for the field's response): 25 s on 16 vCPUs (Intel Xeon)."]}}